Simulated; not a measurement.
{"formula": "AgZnGa4", "space_group": "P2/c", "property": "optical response and colour of a metal", "method": {"name": "r²SCAN", "program": "dft", "known_error": "In our tests on 21 metals, its reflectance near 633 nm missed the measured one by 4 percentage points in the median, but by 19 to 28 in copper, TiN and AuAl₂, and in an earlier test by 38 in VN."}, "notes": ["The spectrum is that of independent particles, without local fields or spin–orbit coupling. The free electrons' damping isn't calculated, but taken as 0.1 eV. The transitions between bands are smeared by 0.1 eV, and their lifetimes, which would smooth peaks and dips, are left out.", "A reflectance is a flat surface's at normal incidence, and the colour is that of its mirror reflection in daylight. They and ε are means over polarisations. The film is free-standing and has that mean ε, and the sunlight is AM1.5G. The sphere is far smaller than the wavelength, and a value for a range is a mean over photon energy. The dip is the lowest clear local minimum from 390 to 750 nm, and its place is only rough.", "The lowest plasmon is taken as the first energy at which ε₁ rises through zero with an ε₂ under 2, or under 5 if that zero is sharp. The strongest peak of energy loss can lie far higher. Over 8 eV ε₁ often grazes zero, so the plasmon can be many eV wide, and another zero could have counted. Its energy hasn't been tested against measurement."], "caution": "The crystal's structure or ground state is in some doubt; see the notes after the results.", "structure": {"cell": {"a": 9.408, "b": 4.343, "c": 5.241, "beta": 103.82}, "sites": [["Ag", "2e", 0, 0.1246, 0.25], ["Zn", "2f", 0.5, 0.3808, 0.25], ["Ga", "4g", 0.1724, 0.3757, 0.948], ["Ga", "4g", 0.3413, 0.1256, 0.5741]], "relaxed_in": "r²SCAN", "starting_structure": "a calculated one from the Alexandria database"}, "values": {"unscreened_plasma_energy_of_free_electrons_eV": 7.43, "least_unscreened_plasma_energy_over_polarisations_eV": 6.4, "polarisation_of_plasmon_and_onset": "in the direction in which the crystal conducts best", "lowest_plasmon_eV": 12.85, "interband_onset_eV": null, "reflectance_percent": {"450 nm": 81, "550 nm": 80, "633 nm": 79, "650 nm": 79}, "permittivity_at_633_nm": {"ε1": -29, "ε2": 31}, "dip_in_reflectance": {"wavelength_nm": 620, "reflectance_percent": 79}, "interband_ε2": {"0.5 eV": 177, "0.75 eV": 104, "1 eV": 72, "1.25 eV": 51, "1.5 eV": 40, "2 eV": 30, "3 eV": 12, "5 eV": 2.5}, "plasmonic_quality_−ε1/ε2_at_633_nm": 0.93, "colour_CIELAB": {"L*": 92, "a*": 0, "b*": -1, "C*": 1}, "sunlight_absorbed_by_an_opaque_piece_percent": 17, "daylight_through_a_10_nm_film_percent": 10, "width_of_hyperbolic_range_eV": 0.0, "absorption_of_a_small_sphere_in_water_um2_per_um3": {"400 to 700 nm": 5.6, "700 to 1350 nm": 1.7}, "mean_interband_ε2_from_800_to_2500_nm": 80}, "ground_state": {"method": "r²SCAN", "program": "dft", "energy_above_hull_meV_per_atom": 114, "magnetic_order": "none"}, "notes_on_the_results": {"notes": ["The free electrons' plasma energy is 7.43 eV (8.3 at 38° from c, 7.5 at 24° from a and 6.4 along b). The plasmon is given for light polarised in the direction in which the crystal conducts best. With the transitions between bands, the lowest plasmon lies at 12.85 eV, where that polarisation's ε₁ rises through zero and ε₂, with the free electrons' part, is 0.42.", "For light polarised in the direction in which the crystal conducts best, the ε₂ of the transitions between bands is already over 1 at 0.3 eV, the lowest energy that is looked at, so no onset is given. A clear window, in which it stays under 1 just above the plasmon, is looked for only where the plasmon lies under 5 eV.", "At 633 nm, by axis, ε is −36 + 22i nearly perpendicular to the ab plane, −34 + 32i at 5° from a and −17 + 39i along b. Depending on the polarisation, the reflectance runs from 72 to 85%, a contrast of 13 points.", "The absorption of a small sphere of it in water has no strong, clear peak between 0.5 and 5 eV, but rises to 74 μm² per μm³ by 5 eV. The sphere's plasmon needs ε₁ near −3.5 and a small ε₂.", "The remaining notes are on the crystal's structure and ground state.", "The crystal's relaxation moved far from the starting structure."]}, "run_times": {"this_property": ["r²SCAN single point with independent-particle optics (12 atoms, 280 k-points, 140-point k-mesh for the optics, 148 bands, k·p interpolation between the k-points): 54 s on 16 vCPUs (AMD EPYC)."]}}